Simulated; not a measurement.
{"formula": "Ra2NiPoO6", "space_group": "R-3m", "property": "Bader charges", "method": {"name": "r²SCAN+U (U = 2.4 eV on Ni), with Bader's analysis of the density", "program": "our DFT code", "known_error": "In our tests on over 100 crystals, our DFT code's and VASP's mean charges of an element differed by 0.01 e in the median, and by about 0.3 e at most, in perchlorates, where our DFT code's match a calculation with all the electrons."}, "notes": ["A Bader charge is not an oxidation state: in a salt it's usually smaller, and in an alloy it also counts how the atoms share the space.", "Our own script averages the atoms' charges, and gives any maximum of the density on a bond between two like atoms of a non-metal or metalloid to those atoms.", "The values leave out spin–orbit coupling.", "The remaining notes are on the crystal's structure and ground state.", "Rough estimates, from structures that learned potentials relaxed, put some other structures of this formula higher, and DFT didn't calculate them.", "Nearly all the compounds of Po and Ra from which the hull is built are copies of like elements' compounds, so a missing competing phase is likelier than usual.", "In our tests on oxides of divalent Mn or Ni, the gap in r²SCAN with a U was mostly too narrow, by up to 1.8 eV.", "r²SCAN+U can choose the wrong magnetic order, or give one to a crystal that really has none."], "structure": {"cell": {"a": 6.004, "c": 29.628}, "sites": [["Ra", "6c", 0, 0, 0.125], ["Ra", "6c", 0, 0, 0.2847], ["Ni", "6c", 0, 0, 0.4067], ["Po", "3a", 0, 0, 0], ["Po", "3b", 0, 0, 0.5], ["O", "18h", 0.1534, 0.8466, 0.457], ["O", "18h", 0.1609, 0.8391, 0.0405]], "relaxed_in": "r²SCAN+U (U = 2.4 eV on Ni)", "starting_structure": "a guess, made by putting other elements into another crystal's structure, with its cell estimated from like compounds, by learned potentials and a fit to DFT's volumes"}, "values": {"mean_charges_e": {"Ra": 1.66, "Ni": 1.33, "Po": 2.91, "O": -1.26}, "mean_basin_volumes_Å3": {"Ra": 25.8, "Ni": 8.9, "Po": 11.4, "O": 13.7}}, "ground_state": {"method": "r²SCAN+U", "program": "our DFT code", "energy_above_hull_meV_per_atom": 0, "magnetic_order": "antiferromagnetic"}, "run_times": {"this_property": ["Our DFT code, r²SCAN+U single point with Bader charges (40 atoms, 72 k-points, spin-polarised): 3.7 min on 16 vCPUs (Intel Xeon)."]}}